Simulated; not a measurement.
{"material": "Cd₀.₀₆₂₅Mg₀.₉₃₇₅S/Al₀.₁₈₇₅Ga₀.₈₁₂₅P₀.₅Sb₀.₅ on Ge(110)", "family": "junctions between semiconductors of different families", "design": {"substrate": "Ge", "face": "110", "first": "Cd0.0625Mg0.9375S", "second": "Al0.1875Ga0.8125P0.5Sb0.5"}, "junction": "Cd₀.₀₆₂₅Mg₀.₉₃₇₅S/Al₀.₁₈₇₅Ga₀.₈₁₂₅P₀.₅Sb₀.₅ on Ge(110)", "substrate": "Ge", "face": "110", "method": "VASP. Each layer is strained to the substrate's lattice and relaxed in r²SCAN+rVV10. Its band edges are HSE06's, plus the shift that spin–orbit coupling gives the valence edge in r²SCAN. A superlattice of the two, relaxed in r²SCAN, lines them up. An alloy's conduction edge is the centre of its lowest unfolded valley. Its valence edge comes from the centre of its cell's three top levels, split again by the standard three-band formula, with its parents' calculated splitting under this strain and the cell's own strength of spin–orbit coupling.", "check_against_measurements": {"summary": "Against 14 measured junctions between families, the barrier for holes missed by 0.38 eV on average and by up to 0.75. Ten have germanium or its tin alloy as one side, six of them from one laboratory, and all ten steps came out too large in size. Only two join a III–V to a II–VI, and both came out about 0.2 eV too small. The other two, with silicon and copper chloride, came out 0.6 eV too small, and silicon-rich layers were left out of these rules after that was seen. Ten were measured on (001), where the offset depends on the interface's make-up, and all were calculated on (110). Barriers for electrons missed by 0.34 on average, their changes were no better than predicting none, and the gaps weren't scored.", "properties": {"barrier for holes": {"bar": "missed, with values 0.38 eV off on average against a bar of 0.34, though its error in a change is 0.17 where predicting no change has 0.49", "least_change_taken_as_resolved": "0.65 eV"}}, "failed": {"barrier for electrons": "an error in a change of 0.34 eV, against a bar of 0.17 and 0.33 for predicting no change"}}, "limits": "The atoms are at rest and the interfaces abrupt. Each layer is taken as coherent and uniform, whether or not it could be grown so. This method's gaps are mostly too small, by up to about 0.3 eV in cubic III–V compounds, 0.5 in cubic II–VI ones and 0.9 in ZnO, so it can close a narrow gap that is really open. Real interfaces between families mix and dope each other, which is left out. Against the centre of the top levels in cells of 256 atoms, in r²SCAN without spin–orbit coupling, an alloy's valence edge was mostly within 0.04 eV, but up to 0.12 too low in alloys of very unlike anions, whose highest, partly localised level lay up to 0.18 above it. The small cell also mixes the valleys, so the conduction edge can lie 0.3 eV above the cell's lowest level, and is then uncertain by about 0.1.", "definition": "A barrier is the step in energy that a carrier meets in passing from the first layer into the second, as the mean of the superlattice's two interfaces. For electrons it is the second layer's conduction edge less the first's, and for holes the first layer's valence edge less the second's.", "barriers_eV": {"HSE06": {"electrons": -0.277, "holes": -2.848}, "HSE06 with spin–orbit coupling": {"electrons": -0.277, "holes": -2.937}}, "alignment_as_calculated": "of type I, with both carriers in the second layer, though its smaller barrier is near enough to zero for the method's error to change the type", "first_layer": {"material": "Cd0.0625Mg0.9375S", "cell": "one special quasirandom structure of 32 atoms", "unstrained_a_by_Vegards_law_A": 5.66, "mean_strain_in_plane_percent": -0.18, "strain_along_growth_axis_percent": 0.23, "mean_tensile_stress_in_plane_GPa": -0.2, "mean_bond_lengths_A": {"Cd–S": 2.534, "Mg–S": 2.445}, "band_gap_eV": {"HSE06": 4.281, "HSE06 with spin–orbit coupling": 4.264}, "HSE06_valleys_above_conduction_edge_eV": {"Γ": [0.0], "X": [0.48, 0.48, 0.47], "Δ": [0.68, 0.68, 0.67], "L": [1.75, 1.75, 1.73, 1.73]}, "splitting_of_top_two_valence_bands_from_its_parents_under_this_strain_eV": 0.012, "small_cells_own_highest_level_above_the_valence_edge_eV": 0.016, "structure_before_relaxing": {"cell_A": [[7.99, 0.0, 0.0], [0.0, 11.3, 0.0], [0.0, 0.0, 8.013]], "symbols": ["Cd", "S", "Mg", "S", "Mg", "S", "Mg", "S", "Mg", "S", "Mg", "S", "Mg", "S", "Mg", "S", "Mg", "S", "Mg", "S", "Mg", "S", "Mg", "S", "Mg", "S", "Mg", "S", "Mg", "S", "Mg", "S"], "positions_A": [[0.0, 0.0, 1.002], [0.0, 1.412, 3.005], [1.998, 2.825, 3.005], [1.998, 4.238, 1.002], [0.0, 0.0, 5.008], [0.0, 1.412, 7.011], [1.998, 2.825, 7.011], [1.998, 4.238, 5.008], [0.0, 5.65, 1.002], [0.0, 7.062, 3.005], [1.998, 8.475, 3.005], [1.998, 9.888, 1.002], [0.0, 5.65, 5.008], [0.0, 7.062, 7.011], [1.998, 8.475, 7.011], [1.998, 9.888, 5.008], [3.995, 0.0, 1.002], [3.995, 1.412, 3.005], [5.993, 2.825, 3.005], [5.993, 4.238, 1.002], [3.995, 0.0, 5.008], [3.995, 1.412, 7.011], [5.993, 2.825, 7.011], [5.993, 4.238, 5.008], [3.995, 5.65, 1.002], [3.995, 7.062, 3.005], [5.993, 8.475, 3.005], [5.993, 9.888, 1.002], [3.995, 5.65, 5.008], [3.995, 7.062, 7.011], [5.993, 8.475, 7.011], [5.993, 9.888, 5.008]]}, "structure_after_relaxing": {"cell_A": [[7.99, 0.0, 0.0], [0.0, 11.3, 0.0], [0.0, 0.0, 8.023]], "symbols": ["Cd", "S", "Mg", "S", "Mg", "S", "Mg", "S", "Mg", "S", "Mg", "S", "Mg", "S", "Mg", "S", "Mg", "S", "Mg", "S", "Mg", "S", "Mg", "S", "Mg", "S", "Mg", "S", "Mg", "S", "Mg", "S"], "positions_A": [[-0.0, -0.001, 1.003], [0.0, 1.458, 3.077], [2.001, 2.849, 3.031], [1.996, 4.224, 1.003], [-0.0, -0.023, 5.014], [-0.0, 1.458, 6.952], [2.001, 2.849, 6.998], [2.0, 4.266, 5.014], [-0.0, 5.634, 1.003], [0.0, 7.056, 3.003], [2.002, 8.456, 3.025], [2.062, 9.83, 1.002], [0.0, 5.67, 5.014], [0.0, 7.055, 7.026], [2.002, 8.456, 7.003], [2.005, 9.881, 5.014], [3.995, 0.022, 1.003], [3.995, 1.425, 3.012], [5.989, 2.849, 3.031], [5.995, 4.224, 1.003], [3.995, 0.017, 5.014], [3.995, 1.425, 7.016], [5.989, 2.849, 6.998], [5.99, 4.266, 5.014], [3.995, 5.631, 1.003], [3.995, 7.043, 3.006], [5.989, 8.456, 3.025], [5.928, 9.83, 1.002], [3.995, 5.668, 5.014], [3.995, 7.043, 7.023], [5.989, 8.456, 7.003], [5.985, 9.881, 5.014]]}}, "second_layer": {"material": "Al0.1875Ga0.8125P0.5Sb0.5", "cell": "one special quasirandom structure of 32 atoms", "unstrained_a_by_Vegards_law_A": 5.78, "mean_strain_in_plane_percent": -2.25, "strain_along_growth_axis_percent": 1.26, "mean_tensile_stress_in_plane_GPa": -3.3, "mean_bond_lengths_A": {"Al–P": 2.367, "Al–Sb": 2.611, "Ga–P": 2.372, "Ga–Sb": 2.589}, "band_gap_eV": {"HSE06": 1.156, "HSE06 with spin–orbit coupling": 1.05}, "HSE06_valleys_above_conduction_edge_eV": {"X": [0.46, 0.44, 0.0], "Δ": [0.4, 0.39, 0.03], "L": [0.61, 0.62, 0.22, 0.27], "Γ": [0.55]}, "splitting_of_top_two_valence_bands_from_its_parents_under_this_strain_eV": 0.15, "small_cells_own_highest_level_above_the_valence_edge_eV": 0.086, "structure_before_relaxing": {"cell_A": [[7.99, 0.0, 0.0], [0.0, 11.3, 0.0], [0.0, 0.0, 8.286]], "symbols": ["Al", "P", "Ga", "Sb", "Ga", "P", "Ga", "Sb", "Al", "P", "Al", "Sb", "Ga", "Sb", "Ga", "P", "Ga", "P", "Ga", "Sb", "Ga", "Sb", "Ga", "P", "Ga", "Sb", "Ga", "P", "Ga", "Sb", "Ga", "P"], "positions_A": [[0.0, 0.0, 1.036], [0.0, 1.412, 3.107], [1.998, 2.825, 3.107], [1.998, 4.238, 1.036], [0.0, 0.0, 5.179], [0.0, 1.412, 7.251], [1.998, 2.825, 7.251], [1.998, 4.238, 5.179], [0.0, 5.65, 1.036], [0.0, 7.062, 3.107], [1.998, 8.475, 3.107], [1.998, 9.888, 1.036], [0.0, 5.65, 5.179], [0.0, 7.062, 7.251], [1.998, 8.475, 7.251], [1.998, 9.888, 5.179], [3.995, 0.0, 1.036], [3.995, 1.412, 3.107], [5.993, 2.825, 3.107], [5.993, 4.238, 1.036], [3.995, 0.0, 5.179], [3.995, 1.412, 7.251], [5.993, 2.825, 7.251], [5.993, 4.238, 5.179], [3.995, 5.65, 1.036], [3.995, 7.062, 3.107], [5.993, 8.475, 3.107], [5.993, 9.888, 1.036], [3.995, 5.65, 5.179], [3.995, 7.062, 7.251], [5.993, 8.475, 7.251], [5.993, 9.888, 5.179]]}, "structure_after_relaxing": {"cell_A": [[7.99, 0.0, 0.0], [0.0, 11.3, 0.0], [0.0, 0.0, 8.277]], "symbols": ["Al", "P", "Ga", "Sb", "Ga", "P", "Ga", "Sb", "Al", "P", "Al", "Sb", "Ga", "Sb", "Ga", "P", "Ga", "P", "Ga", "Sb", "Ga", "Sb", "Ga", "P", "Ga", "Sb", "Ga", "P", "Ga", "Sb", "Ga", "P"], "positions_A": [[-0.138, 0.149, 1.034], [-0.043, 1.31, 3.14], [2.002, 2.527, 3.121], [1.927, 4.138, 1.095], [-0.029, 0.017, 5.157], [-0.074, 1.309, 7.192], [1.81, 2.681, 7.243], [1.971, 4.148, 5.133], [-0.009, 5.855, 1.243], [-0.067, 7.156, 3.194], [1.835, 8.511, 3.275], [1.978, 9.923, 1.047], [-0.141, 5.661, 5.022], [-0.038, 7.109, 7.204], [1.998, 8.649, 7.033], [1.951, 9.984, 5.109], [4.16, 0.012, 1.2], [4.05, 1.315, 3.16], [6.005, 2.682, 3.23], [6.047, 4.152, 1.058], [4.007, -0.102, 5.043], [4.028, 1.343, 7.221], [6.145, 2.836, 7.07], [6.074, 4.13, 5.104], [3.985, 5.66, 1.019], [4.024, 7.101, 3.154], [6.104, 8.647, 3.121], [6.054, 9.953, 1.086], [4.188, 5.488, 5.165], [4.049, 7.117, 7.173], [6.007, 8.785, 7.246], [6.022, 9.952, 5.139]]}}, "superlattice_before_relaxing": {"cell_A": [[7.99, 0.0, 0.0], [0.0, 11.3, 0.0], [0.0, 0.0, 32.599]], "symbols": ["Cd", "S", "Mg", "S", "Mg", "S", "Mg", "S", "Mg", "S", "Mg", "S", "Mg", "S", "Mg", "S", "Mg", "S", "Mg", "S", "Mg", "S", "Mg", "S", "Mg", "S", "Mg", "S", "Mg", "S", "Mg", "S", "Cd", "S", "Mg", "S", "Mg", "S", "Mg", "S", "Mg", "S", "Mg", "S", "Mg", "S", "Mg", "S", "Mg", "S", "Mg", "S", "Mg", "S", "Mg", "S", "Mg", "S", "Mg", "S", "Mg", "S", "Mg", "S", "Al", "P", "Ga", "Sb", "Ga", "P", "Ga", "Sb", "Al", "P", "Al", "Sb", "Ga", "Sb", "Ga", "P", "Ga", "P", "Ga", "Sb", "Ga", "Sb", "Ga", "P", "Ga", "Sb", "Ga", "P", "Ga", "Sb", "Ga", "P", "Al", "P", "Ga", "Sb", "Ga", "P", "Ga", "Sb", "Al", "P", "Al", "Sb", "Ga", "Sb", "Ga", "P", "Ga", "P", "Ga", "Sb", "Ga", "Sb", "Ga", "P", "Ga", "Sb", "Ga", "P", "Ga", "Sb", "Ga", "P"], "positions_A": [[0.0, 11.299, 1.003], [0.0, 1.458, 3.077], [2.001, 2.849, 3.031], [1.996, 4.224, 1.003], [0.0, 11.277, 5.014], [7.99, 1.458, 6.952], [2.001, 2.849, 6.998], [2.0, 4.266, 5.014], [0.0, 5.634, 1.003], [0.0, 7.056, 3.003], [2.002, 8.456, 3.025], [2.062, 9.83, 1.002], [0.0, 5.67, 5.014], [0.0, 7.055, 7.026], [2.002, 8.456, 7.003], [2.005, 9.881, 5.014], [3.995, 0.022, 1.003], [3.995, 1.425, 3.012], [5.989, 2.849, 3.031], [5.995, 4.224, 1.003], [3.995, 0.017, 5.014], [3.995, 1.425, 7.016], [5.989, 2.849, 6.998], [5.99, 4.266, 5.014], [3.995, 5.631, 1.003], [3.995, 7.043, 3.006], [5.989, 8.456, 3.025], [5.928, 9.83, 1.002], [3.995, 5.668, 5.014], [3.995, 7.043, 7.023], [5.989, 8.456, 7.003], [5.985, 9.881, 5.014], [0.0, 11.299, 9.026], [0.0, 1.458, 11.099], [2.001, 2.849, 11.054], [1.996, 4.224, 9.026], [0.0, 11.277, 13.037], [7.99, 1.458, 14.975], [2.001, 2.849, 15.021], [2.0, 4.266, 13.037], [0.0, 5.634, 9.026], [0.0, 7.056, 11.026], [2.002, 8.456, 11.048], [2.062, 9.83, 9.025], [0.0, 5.67, 13.037], [0.0, 7.055, 15.049], [2.002, 8.456, 15.026], [2.005, 9.881, 13.037], [3.995, 0.022, 9.026], [3.995, 1.425, 11.035], [5.989, 2.849, 11.053], [5.995, 4.224, 9.026], [3.995, 0.017, 13.037], [3.995, 1.425, 15.039], [5.989, 2.849, 15.021], [5.99, 4.266, 13.037], [3.995, 5.631, 9.026], [3.995, 7.043, 11.029], [5.989, 8.456, 11.048], [5.928, 9.83, 9.025], [3.995, 5.668, 13.037], [3.995, 7.043, 15.046], [5.989, 8.456, 15.026], [5.985, 9.881, 13.037], [7.852, 0.149, 17.08], [7.947, 1.31, 19.185], [2.002, 2.527, 19.166], [1.927, 4.138, 17.141], [7.961, 0.017, 21.203], [7.916, 1.309, 23.237], [1.81, 2.681, 23.289], [1.971, 4.148, 21.178], [7.982, 5.855, 17.289], [7.923, 7.156, 19.239], [1.835, 8.511, 19.321], [1.978, 9.923, 17.093], [7.85, 5.661, 21.067], [7.952, 7.109, 23.25], [1.998, 8.649, 23.079], [1.951, 9.984, 21.155], [4.16, 0.012, 17.246], [4.05, 1.315, 19.206], [6.005, 2.682, 19.275], [6.047, 4.152, 17.103], [4.007, 11.198, 21.089], [4.028, 1.343, 23.266], [6.145, 2.836, 23.115], [6.074, 4.13, 21.149], [3.985, 5.66, 17.065], [4.024, 7.101, 19.199], [6.104, 8.647, 19.167], [6.054, 9.953, 17.131], [4.188, 5.488, 21.21], [4.049, 7.117, 23.219], [6.007, 8.785, 23.292], [6.022, 9.952, 21.185], [7.852, 0.149, 25.357], [7.947, 1.31, 27.462], [2.002, 2.527, 27.443], [1.927, 4.138, 25.418], [7.961, 0.017, 29.48], [7.916, 1.309, 31.514], [1.81, 2.681, 31.566], [1.971, 4.148, 29.455], [7.982, 5.855, 25.566], [7.923, 7.156, 27.516], [1.835, 8.511, 27.598], [1.978, 9.923, 25.37], [7.85, 5.661, 29.344], [7.952, 7.109, 31.527], [1.998, 8.649, 31.356], [1.951, 9.984, 29.432], [4.16, 0.012, 25.523], [4.05, 1.315, 27.482], [6.005, 2.682, 27.552], [6.047, 4.152, 25.38], [4.007, 11.198, 29.366], [4.028, 1.343, 31.543], [6.145, 2.836, 31.392], [6.074, 4.13, 29.426], [3.985, 5.66, 25.342], [4.024, 7.101, 27.476], [6.104, 8.647, 27.443], [6.054, 9.953, 25.408], [4.188, 5.488, 29.487], [4.049, 7.117, 31.496], [6.007, 8.785, 31.569], [6.022, 9.952, 29.462]]}, "superlattice_after_relaxing": {"cell_A": [[7.99, 0.0, 0.0], [0.0, 11.3, 0.0], [0.0, 0.0, 32.599]], "symbols": ["Cd", "S", "Mg", "S", "Mg", "S", "Mg", "S", "Mg", "S", "Mg", "S", "Mg", "S", "Mg", "S", "Mg", "S", "Mg", "S", "Mg", "S", "Mg", "S", "Mg", "S", "Mg", "S", "Mg", "S", "Mg", "S", "Cd", "S", "Mg", "S", "Mg", "S", "Mg", "S", "Mg", "S", "Mg", "S", "Mg", "S", "Mg", "S", "Mg", "S", "Mg", "S", "Mg", "S", "Mg", "S", "Mg", "S", "Mg", "S", "Mg", "S", "Mg", "S", "Al", "P", "Ga", "Sb", "Ga", "P", "Ga", "Sb", "Al", "P", "Al", "Sb", "Ga", "Sb", "Ga", "P", "Ga", "P", "Ga", "Sb", "Ga", "Sb", "Ga", "P", "Ga", "Sb", "Ga", "P", "Ga", "Sb", "Ga", "P", "Al", "P", "Ga", "Sb", "Ga", "P", "Ga", "Sb", "Al", "P", "Al", "Sb", "Ga", "Sb", "Ga", "P", "Ga", "P", "Ga", "Sb", "Ga", "Sb", "Ga", "P", "Ga", "Sb", "Ga", "P", "Ga", "Sb", "Ga", "P"], "positions_A": [[-0.003, 11.36, 0.846], [-0.003, 1.281, 3.093], [1.995, 2.634, 3.068], [1.967, 4.035, 1.053], [-0.003, 11.098, 5.015], [7.989, 1.277, 6.962], [2.007, 2.661, 7.014], [2.005, 4.086, 5.031], [-0.0, 5.479, 1.123], [0.001, 6.898, 3.089], [1.988, 8.303, 2.95], [1.997, 9.755, 0.949], [-0.002, 5.48, 5.072], [-0.001, 6.892, 7.063], [2.002, 8.29, 6.981], [2.001, 9.699, 4.977], [3.996, -0.185, 1.164], [3.997, 1.252, 3.121], [5.995, 2.643, 2.998], [6.024, 4.046, 0.961], [3.998, -0.192, 5.08], [3.998, 1.238, 7.061], [5.984, 2.666, 6.988], [5.986, 4.079, 4.988], [3.996, 5.426, 1.129], [3.992, 6.897, 3.069], [6.0, 8.296, 2.966], [5.991, 9.767, 0.981], [3.998, 5.491, 5.054], [3.998, 6.885, 7.043], [5.99, 8.296, 7.012], [5.989, 9.692, 4.997], [-0.002, 11.136, 9.053], [0.002, 1.289, 11.145], [2.007, 2.672, 11.004], [1.995, 4.068, 9.012], [-0.01, 11.085, 13.073], [7.952, 1.217, 15.086], [2.004, 2.58, 14.901], [1.997, 4.086, 12.986], [-0.002, 5.483, 9.064], [0.001, 6.874, 11.088], [2.003, 8.274, 10.991], [2.06, 9.662, 8.997], [-0.008, 5.485, 13.115], [-0.041, 7.015, 15.103], [2.02, 8.336, 14.941], [2.0, 9.723, 12.946], [3.999, -0.166, 9.06], [3.995, 1.244, 11.064], [5.985, 2.665, 10.992], [5.996, 4.063, 8.997], [4.004, -0.192, 13.056], [4.023, 1.203, 15.08], [5.976, 2.638, 14.906], [5.994, 4.087, 12.967], [3.998, 5.474, 9.035], [3.994, 6.866, 11.045], [5.987, 8.274, 11.058], [5.932, 9.654, 9.045], [4.004, 5.479, 13.051], [4.043, 6.985, 14.994], [5.974, 8.506, 15.176], [5.989, 9.707, 13.041], [7.872, 0.197, 17.202], [7.954, 1.51, 19.192], [1.999, 2.756, 19.124], [1.934, 4.284, 17.02], [7.971, 0.21, 21.206], [7.922, 1.503, 23.236], [1.812, 2.876, 23.293], [1.967, 4.33, 21.171], [7.985, 5.979, 17.189], [7.922, 7.321, 19.151], [1.83, 8.683, 19.375], [1.98, 9.985, 17.122], [7.848, 5.84, 21.0], [7.946, 7.286, 23.197], [1.998, 8.825, 23.115], [1.95, 10.161, 21.194], [4.13, 0.095, 17.265], [4.042, 1.518, 19.148], [6.004, 2.89, 19.292], [6.053, 4.275, 17.093], [3.998, 11.389, 21.045], [4.024, 1.532, 23.231], [6.146, 3.023, 23.146], [6.075, 4.308, 21.176], [3.998, 5.783, 17.05], [4.023, 7.288, 19.159], [6.104, 8.832, 19.227], [6.042, 10.06, 17.19], [4.185, 5.661, 21.164], [4.051, 7.292, 23.186], [6.004, 8.967, 23.291], [6.023, 10.15, 21.209], [7.853, 0.334, 25.337], [7.944, 1.494, 27.434], [2.001, 2.706, 27.465], [1.931, 4.325, 25.432], [7.979, 0.212, 29.438], [7.965, 1.548, 31.423], [1.889, 2.866, 31.565], [1.97, 4.358, 29.462], [7.983, 6.04, 25.518], [7.924, 7.34, 27.468], [1.835, 8.692, 27.633], [1.972, 10.103, 25.403], [7.846, 5.864, 29.303], [7.96, 7.17, 31.538], [2.0, 8.714, 31.375], [1.954, 10.143, 29.498], [4.155, 0.195, 25.481], [4.046, 1.492, 27.447], [5.998, 2.865, 27.596], [6.048, 4.333, 25.415], [3.998, 11.39, 29.328], [4.024, 1.429, 31.553], [6.099, 2.954, 31.406], [6.06, 4.328, 29.475], [3.989, 5.845, 25.32], [4.028, 7.295, 27.454], [6.109, 8.837, 27.415], [6.053, 10.142, 25.391], [4.176, 5.703, 29.475], [4.023, 7.164, 31.6], [5.986, 8.775, 31.388], [6.026, 10.14, 29.432]]}, "run_times": ["r²SCAN+rVV10 relaxation of a strained layer in VASP, 2 runs (32 atoms): 1,475 to 1,999 s each on 16 vCPUs (AMD EPYC, Intel Xeon).", "r²SCAN and HSE06 levels of a strained layer in VASP, 2 runs (32 atoms): 955 to 2,212 s each on 16 vCPUs (AMD EPYC).", "r²SCAN levels of a strained layer, without and with spin–orbit coupling, in VASP, 2 runs (32 atoms): 467 to 474 s each on 16 vCPUs (AMD EPYC, Intel Xeon).", "r²SCAN relaxation of the superlattice in VASP (128 atoms): 1,657 s on 60 vCPUs (AMD EPYC)."]}